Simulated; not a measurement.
{"formula": "HgSe", "space_group": "F-43m", "property": "the elastic constants, and the bulk, shear and Young's moduli", "method": {"name": "small strains, starting from the crystal as relaxed in optB88-vdW", "program": "VASP 6.6.1", "run_in": "optB88-vdW", "as_run": ["VASP strained the relaxed crystal, in optB88-vdW."], "in_general": "The cell is strained slightly along each independent direction, its atoms are relaxed, and the elastic constants are read from the stresses, in the ground state's own method and magnetic order. The moduli are Hill's means for a dense polycrystal at 0 K. They say how a perfect crystal gives at first, and nothing of when it yields or breaks. Our DFT code, VASP or ABINIT gives the forces and stresses, and our own scripts fit the constants to them. Outside our DFT code they also relax the atoms, and they correct VASP's stress for its cutoff."}, "notes": ["VASP strained the relaxed crystal, in optB88-vdW."], "caution": "Some of these results are doubtful; see the notes after them.", "values": {"bulk_modulus_in_GPa": 45, "shear_modulus_in_GPa": 11, "Young's_modulus_in_GPa": 31}, "structure": {"cell": {"a": 6.247}, "sites": [["Hg", "4a", 0, 0, 0], ["Se", "4c", 0.25, 0.25, 0.25]], "relaxed_in": "optB88-vdW", "starting_structure": "a measured one from the Crystallography Open Database"}, "notes_on_the_results": {"notes": ["Elastic constants in GPa (atoms relaxed under strains of about 2%): C₁₁ = 52.2, C₁₂ = 40.9, C₄₄ = 18.1.", "A polycrystal, by Hill's mean: bulk modulus 44.7 GPa, shear modulus 11.4 GPa, Young's modulus 31.4 GPa, Poisson's ratio 0.38. The crystal is so anisotropic that the mean is only a rough guide, since Reuss's and Voigt's bounds put the shear modulus between 9.6 and 13.1 GPa."]}, "run_times": {"this_calculation": ["The learned potential PET-OMat, finite-difference Hessian to precondition DFT's relaxation, 2 runs (2 atoms): 8 s each on 4 vCPUs (AMD EPYC).", "VASP, optB88-vdW relaxation in a fixed cell for the elastic constants, 2 runs (2 atoms, 19×19×19 k-mesh, 3 steps): 4.2 to 8.7 min each on 16 vCPUs (AMD EPYC).", "Together these used 3.5 vCPU-hours."]}}